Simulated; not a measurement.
{"formula": "Nd2NiMnO6", "space_group": "P2_1/c", "property": "relaxed structure and formation energy", "method": {"name": "r²SCAN+U (U = 2.4 eV on Ni and 1.7 eV on Mn)", "program": "our DFT code", "known_error": "On oxides and halides with a U in our tests, it missed measured formation enthalpies by 0.03 eV per atom and volumes by 1% on average. Its competing phases and elements may have used any of our builds. Put on one zero, their energies agreed within 0.13 meV per atom in nine of ten, but about one magnetic run in fifty ended in another state."}, "notes": ["A learned potential took the relaxation's first steps, and DFT finished it. No distortion of lower symmetry was looked for, except any that an order of spins or orbitals brings, so the crystal may be unstable against one.", "The hull is built from a list of measured and predicted phases of these elements, in the same method. Most of those were relaxed by a learned potential and then loosely by DFT, which in a few left the potential's cell as it was.", "The energies of the metals with a U, and of O₂, F₂ and Cl₂, each have a shift that is fitted to measured formation enthalpies.", "A label such as O1 counts that element's sites, in the structure's order.", "The formation energy is relative to double hcp Nd, Ni's fitted energy, Mn's fitted energy and O₂'s fitted energy.", "Our list of phases has no other structure of this formula, so none was compared.", "Nd is calculated as trivalent, with its 4f electrons held in the core, so their moment and levels are left out. Its PAW file is pslibrary's, regenerated with an added f projector that was set by agreement with VASP.", "Holding 4f in the core leaves false steps in formation energy from one lanthanide to the next. In our tests against measurement, and relative to La₂O₃, the sesquioxides in plain r²SCAN are bound too weakly by 0.4 eV for each Pr, 0.25 for Nd and 0.1 for Sm, and too strongly by up to 0.1 for Tb to Er and 0.2 for Tm. Gd's and Lu's, with 4f in the valence, are 0.15 and 0.2 too weak on that scale. The steps are smaller in alloys. The energy above the hull mostly cancels these steps. A frozen 4f shell overstates the lanthanides' contraction. In our r²SCAN tests against measured cells, insulators' volumes were typically 2% too large with Pr or Nd and 1 to 2% too small with Dy to Tm, against 0.5% too large with Y, La or Lu.", "In our tests on oxides, the gap in r²SCAN with a U missed measured ones by 0.5 eV on average, and was about as often too wide as too narrow.", "r²SCAN+U can choose the wrong magnetic order, or give one to a crystal that really has none."], "values": {"formation_energy_eV_per_atom": -2.799, "energy_above_hull_meV_per_atom": 0, "band_gap_eV": 1.94, "gap_is_direct": false, "least_direct_gap_eV": 2.36, "density_g_per_cm3": 7.23, "volume_Å3_per_atom": 11.44, "magnetic_order_without_4f_moments": "ferromagnetic", "kind_of_order_is_decided_in_this_method": true, "net_moment_without_4f_moments_μB_per_formula_unit": 5.0, "dimensions_of_bonding": 3, "is_polar": false, "nearest_neighbours_Å": {"Mn–O": 1.91, "Ni–O": 2.03, "Nd–O": 2.36}, "neighbours": {"Nd": "8 O at 2.36 to 2.70 Å [2 more O at 3.10 to 3.14 Å]", "Ni": "6 O (2 at 2.03, 2 at 2.04 and 2 at 2.05 Å) [NiO₆ octahedron]", "Mn": "6 O (4 at 1.91 and 2 at 1.92 Å) [MnO₆ octahedron]", "O1": "1 Mn at 1.91 Å, 1 Ni at 2.05 Å (Mn–O–Ni 155°) and 3 Nd (1 at 2.40, 1 at 2.57 and 1 at 2.70 Å)", "O2": "1 Mn at 1.92 Å, 1 Ni at 2.04 Å (Mn–O–Ni 154°) and 3 Nd (1 at 2.40, 1 at 2.57 and 1 at 2.70 Å)", "O3": "1 Mn at 1.91 Å, 1 Ni at 2.03 Å (Mn–O–Ni 154°) and 2 Nd at 2.36 and 2.45 Å"}, "shortest_distances_of_other_pairs_Å": {"Nd–Ni": 3.15, "Nd–Mn": 3.15, "Nd–Nd": 3.78, "Ni–Mn": 3.84}, "lowest_mixture_of_other_formulas": [{"formula": "Nd4Ni3MnO12", "space_group": "P-1", "share_of_atoms": 0.5, "formation_energy_eV_per_atom": -2.618, "structure_is_from": "the Materials Project"}, {"formula": "Nd4NiMn3O12", "space_group": "P-1", "share_of_atoms": 0.5, "formation_energy_eV_per_atom": -2.882, "structure_is_from": "the Materials Project"}], "energy_above_that_mixture_meV_per_atom": -49}, "structure": {"cell": {"a": 5.414, "b": 5.501, "c": 9.401, "beta": 125.2}, "sites": [["Nd", "4e", 0.2392, 0.0467, 0.7495], ["Ni", "2a", 0, 0, 0], ["Mn", "2d", 0.5, 0, 0.5], ["O", "4e", 0.1792, 0.2037, 0.4586], ["O", "4e", 0.2549, 0.7202, 0.457], ["O", "4e", 0.3373, 0.0168, 0.2586]], "relaxed_in": "r²SCAN+U (U = 2.4 eV on Ni and 1.7 eV on Mn)", "before_relaxation": {"source": "a calculated one from the Materials Project", "space_group": "P2_1/c", "cell": {"a": 5.444, "b": 5.598, "c": 9.468, "beta": 125.06}, "sites": [["Nd", "4e", 0.2368, 0.0538, 0.7494], ["Ni", "2a", 0, 0, 0], ["Mn", "2d", 0.5, 0, 0.5], ["O", "4e", 0.1711, 0.1998, 0.4558], ["O", "4e", 0.2552, 0.716, 0.4535], ["O", "4e", 0.3429, 0.0218, 0.2577]]}}, "notes_on_the_results": {"notes": ["Through its 8 O, Nd shares faces with 1 Ni and 1 Mn, edges with 4 Nd, 2 Ni and 2 Mn, and corners with 6 Nd, 1 Ni and 1 Mn. Through its 6 O, Ni shares faces with 2 Nd, edges with 4 Nd, and corners with 2 Nd and 6 Mn. Through its 6 O, Mn shares faces with 2 Nd, edges with 4 Nd, and corners with 2 Nd and 6 Ni.", "The relaxed crystal is itself among the listed phases, one from the Materials Project, and the Materials Project or the COD lists a sample in its space group.", "Occupations of the d shells' natural orbitals, out of 1 for each spin, with U = 1.7 eV on Mn and 2.4 eV on Ni: Ni, majority 1.00 × 3, 0.98 × 2 and minority 0.99 × 3, 0.16, 0.15; Mn, majority 1.00 × 2, 0.99, 0.52 × 2 and minority 0.30 × 2, 0.13, 0.12 × 2.", "The band gap is indirect, from the zone-boundary point k = (0.5, 0, −1) to the zone-boundary point k = (0.5, 0.5, −0.5). Both edges of the gap belong to the majority spin. The least direct gap within one spin lies at a point near k = (0.38, 0.4, −0.37). Here k is in the reciprocal axes of the conventional cell."]}, "run_times": {"relaxation_and_ground_state": ["The learned potential PET-OMat, first guess at the structure, which DFT may not use (20 atoms): 14 s on 4 vCPUs (AMD EPYC).", "Our DFT code, r²SCAN+U single point, 10 runs: from 11 s (20 atoms, 36 k-points, spin-polarised, light settings) to 6.7 min (40 atoms, 96 k-points, spin-polarised) on 4 vCPUs, summing to 11 min.", "Our DFT code, r²SCAN+U single point, 18 runs (spin-polarised): from 9 s (20 atoms, 36 k-points, light settings) to 65 s (40 atoms, 96 k-points) on 16 vCPUs, summing to 7.4 min.", "Our DFT code, r²SCAN+U single point (20 atoms, 200 k-points, spin-polarised): 4 s on one H100 GPU.", "Our DFT code, r²SCAN+U relaxation, 2 runs (spin-polarised, 5 steps): 66 s (20 atoms, 36 k-points) and 2.2 min (40 atoms, 18 k-points) on 4 vCPUs (Intel Xeon).", "Our DFT code, r²SCAN+U relaxation, 2 runs (spin-polarised): 19 s (20 atoms, 36 k-points, 5 steps) and 27 s (40 atoms, 24 k-points, 4 steps) on 16 vCPUs (AMD EPYC).", "Our DFT code, r²SCAN+U single point with band energies, 3 runs (20 atoms, 192 k-points, spin-polarised): from 46 s (bands at 25 k-points) to 99 s (bands at 65 k-points) on 4 vCPUs (Intel Xeon 6975P-C), summing to 3.6 min.", "Together these used 3.4 vCPU-hours and 4 s of an H100."]}}